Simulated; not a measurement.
{"formula": "Ca6PdSb2", "space_group": "P-62m", "property": "Bader charges", "method": {"name": "r²SCAN+rVV10, with Bader's analysis of the density", "program": "our DFT code", "known_error": "In our tests on over 100 crystals, our DFT code's and VASP's mean charges of an element differed by 0.01 e in the median, and by about 0.3 e at most, in perchlorates, where our DFT code's match a calculation with all the electrons."}, "notes": ["Sites are numbered by element in the order of the structure's list, and are given only where an element's atoms differ by 0.05 e or more.", "A Bader charge is not an oxidation state: in a salt it's usually smaller, and in an alloy it also counts how the atoms share the space.", "Our own script averages the atoms' charges, and gives any maximum of the density on a bond between two like atoms of a non-metal or metalloid to those atoms.", "Electrons between the atoms, as in an electride, count as an atom's unless the density has a maximum there.", "The values leave out spin–orbit coupling."], "caution": "The crystal's structure or ground state is in some doubt; see the notes after the results.", "structure": {"cell": {"a": 8.281, "c": 4.499}, "sites": [["Ca", "3f", 0.4094, 0, 0], ["Ca", "3g", 0.7546, 0, 0.5], ["Pd", "1a", 0, 0, 0], ["Sb", "2d", "1/3", "2/3", 0.5]], "relaxed_in": "r²SCAN+rVV10", "starting_structure": "a calculated one from the Alexandria database"}, "values": {"mean_charges_e": {"Ca": 1.29, "Pd": -3.22, "Sb": -2.25}, "charges_of_unlike_sites_e": {"Ca1": 1.33, "Ca2": 1.24}, "mean_basin_volumes_Å3": {"Ca": 16.8, "Pd": 57.8, "Sb": 54.2}}, "ground_state": {"method": "r²SCAN+rVV10", "program": "our DFT code", "energy_above_hull_meV_per_atom": 51, "magnetic_order": "ferromagnetic", "kind_of_order_is_decided_in_this_method": false}, "notes_on_the_results": {"notes": ["The remaining notes are on the crystal's structure and ground state.", "The magnetic order is undecided, since a rougher run with opposed spins, which are slight within the atomic spheres, ended near or below parallel spins and wasn't followed up. DFT often gives a metal weak moments that the real one lacks, so this one's may not be real."]}, "run_times": {"this_property": ["Our DFT code, r²SCAN+rVV10 single point with Bader charges (9 atoms, 396 k-points, spin-polarised): 48 s on 16 vCPUs (AMD EPYC)."]}}